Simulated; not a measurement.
{"formula": "Y3Ga4Si2", "space_group": "C2/m", "property": "optical response and colour of a metal", "method": {"name": "r²SCAN", "program": "dft", "known_error": "In our tests on 21 metals, its reflectance near 633 nm missed the measured one by 4 percentage points in the median, but by 19 to 28 in copper, TiN and AuAl₂, and in an earlier test by 38 in VN."}, "notes": ["The spectrum is that of independent particles, without local fields or spin–orbit coupling. The free electrons' damping isn't calculated, but taken as 0.1 eV. The transitions between bands are smeared by 0.1 eV, and their lifetimes, which would smooth peaks and dips, are left out.", "A reflectance is a flat surface's at normal incidence, and the colour is that of its mirror reflection in daylight. They and ε are means over polarisations. The film is free-standing and has that mean ε, and the sunlight is AM1.5G. The sphere is far smaller than the wavelength, and a value for a range is a mean over photon energy.", "The lowest plasmon is taken as the first energy at which ε₁ rises through zero with an ε₂ under 2, or under 5 if that zero is sharp. The strongest peak of energy loss can lie far higher. Over 8 eV ε₁ often grazes zero, so the plasmon can be many eV wide, and another zero could have counted. Its energy hasn't been tested against measurement."], "structure": {"cell": {"a": 10.848, "b": 4.113, "c": 8.203, "beta": 100.95}, "sites": [["Y", "2a", 0, 0, 0], ["Y", "4i", 0.3326, 0, 0.3353], ["Ga", "4i", 0.0549, 0, 0.3869], ["Ga", "4i", 0.2746, 0, 0.9411], ["Si", "4i", 0.3897, 0, 0.7238]], "relaxed_in": "r²SCAN", "starting_structure": "a calculated one from the Alexandria database"}, "values": {"unscreened_plasma_energy_of_free_electrons_eV": 3.88, "least_unscreened_plasma_energy_over_polarisations_eV": 3.31, "polarisation_of_plasmon_and_onset": "in the direction in which the crystal conducts best", "lowest_plasmon_eV": 14.78, "interband_onset_eV": null, "reflectance_percent": {"450 nm": 50, "550 nm": 59, "633 nm": 59, "650 nm": 58}, "permittivity_at_633_nm": {"ε1": 4.8, "ε2": 32}, "interband_ε2": {"0.5 eV": 12, "0.75 eV": 7.8, "1 eV": 16, "1.25 eV": 23, "1.5 eV": 25, "2 eV": 32, "3 eV": 13, "5 eV": 9.6}, "colour_CIELAB": {"L*": 81, "a*": -1, "b*": 8, "C*": 8}, "sunlight_absorbed_by_an_opaque_piece_percent": 46, "daylight_through_a_10_nm_film_percent": 18, "width_of_hyperbolic_range_eV": 0.0, "absorption_of_a_small_sphere_in_water_um2_per_um3": {"400 to 700 nm": 14, "700 to 1350 nm": 3.7}, "mean_interband_ε2_from_800_to_2500_nm": 17}, "ground_state": {"method": "r²SCAN", "program": "dft", "energy_above_hull_meV_per_atom": 2, "magnetic_order": "none"}, "notes_on_the_results": {"notes": ["The free electrons' plasma energy is 3.88 eV (4.2 along b, 4.1 at 27° from c and 3.3 at 38° from a). The plasmon is given for light polarised in the direction in which the crystal conducts best. That polarisation's ε₁ first rises through zero at 0.76 eV, but with an ε₂ of 13 that is too damped to count as a plasmon. The lowest zero that is sharp, or has little loss, is the plasmon at 14.78 eV.", "Up to 8 eV, the mean ε₂ of the transitions between bands has a local peak of 31 at 1.9 eV. For light polarised in the direction in which the crystal conducts best, the ε₂ of the transitions between bands is already over 1 at 0.3 eV, the lowest energy that is looked at, so no onset is given. A clear window, in which it stays under 1 just above the plasmon, is looked for only where the plasmon lies under 5 eV.", "The absorption of a small sphere of it in water has no strong, clear peak between 0.5 and 5 eV, but rises to 52 μm² per μm³ by 5 eV. The sphere's plasmon needs ε₁ near −3.5 and a small ε₂.", "From 2.65 eV to 3.85 eV, ε₁ is negative for one polarisation and positive for another, and that is the widest of several such stretches. But to count as hyperbolic it has to be larger in size than ε₂ in both, and no such range is 0.05 eV wide. Within that stretch it comes nearest at 3.13 eV, where ε is −1.5 + 11i at 42° from a and 2.0 + 14i along b."]}, "run_times": {"this_property": ["r²SCAN single point with independent-particle optics (9 atoms, 384 k-points, 114 bands, k·p interpolation between the k-points): 40 s on 16 vCPUs (AMD EPYC)."]}}